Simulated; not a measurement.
{"formula": "Mg3Si9B36C", "space_group": "R3m", "property": "spin–orbit splittings at the band edges", "method": {"name": "r²SCAN with spin–orbit coupling", "program": "dft", "known_error": "In our tests on 11 semiconductors with no atom heavier than tellurium, r²SCAN's split-off energies were typically 5% under the measured ones (in Carrier and Wei, arXiv:cond-mat/0403409), while its gaps are usually too narrow, and its spin splittings have had only one test against measurement (Sakano et al., arXiv:1205.3005)."}, "notes": ["The bands, and so the gap, were made self-consistent with spin–orbit coupling, with no atom moved.", "Coordinates of k are in the reciprocal axes of the conventional cell.", "The remaining notes are on the crystal's structure and ground state.", "The gap in r²SCAN is typically 20 to 30% too narrow, by our tests."], "values": {"r²SCAN_gap_without_the_coupling_eV": 1.22, "r²SCAN_gap_with_the_coupling_eV": 1.22, "valence_top_at": "zone-boundary point k = (0.5, 0, 0.5)", "conduction_bottom_at": "zone-boundary point k = (0.5, 0, 0.5)", "valence_spin_splitting_meV": 0, "valence_spin_splitting_coefficient_α_eV_Å": "under 0.05", "conduction_spin_splitting_meV": 0, "conduction_spin_splitting_coefficient_α_eV_Å": "under 0.05"}, "structure": {"cell": {"a": 10.084, "c": 16.382}, "sites": [["Mg", "9b", 0.1653, 0.8347, 0], ["Si", "3a", 0, 0, 0.1011], ["Si", "3a", 0, 0, 0.2445], ["Si", "3a", 0, 0, 0.6257], ["Si", "9b", 0.132, 0.868, 0.2769], ["Si", "9b", 0.2027, 0.7973, 0.7303], ["B", "9b", 0.0969, 0.9031, 0.5676], ["B", "9b", 0.1482, 0.8518, 0.4004], ["B", "9b", 0.1901, 0.8099, 0.6062], ["B", "9b", 0.2474, 0.7526, 0.4404], ["B", "18c", 0.0034, 0.1765, 0.8694], ["B", "18c", 0.0084, 0.3035, 0.5539], ["B", "18c", 0.0438, 0.3714, 0.4519], ["B", "18c", 0.1557, 0.4876, 0.1384], ["C", "3a", 0, 0, 0.7371]], "relaxed_in": "r²SCAN", "starting_structure": "a calculated one from the Materials Project"}, "ground_state": {"method": "r²SCAN", "program": "dft", "energy_above_hull_meV_per_atom": 0, "magnetic_order": "none"}, "notes_on_the_results": {"notes": ["Without the coupling, neither edge is a threefold level that lies clear of the other bands, so no split-off energy is given.", "Spins at the valence edge: the band's two branches lie within 1 meV of each other. Near the zone-boundary point k = (0.5, 0, 0.5) they have no splitting that is linear in k, or one with a coefficient under 0.05 eV Å.", "Spins at the conduction edge: the band's two branches lie within 1 meV of each other. Near the zone-boundary point k = (0.5, 0, 0.5) they have no splitting that is linear in k, or one with a coefficient under 0.05 eV Å."]}, "run_times": {"this_property": ["r²SCAN+SOC single point with band energies (49 atoms, 3×3×3 k-mesh, with a search for the band edges over many further k-points): 77 s on 16 vCPUs (AMD EPYC)."]}}